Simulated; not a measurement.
{"subject": "A step of wet etching: the Si–Si bond of SiH(SiH₃)₂–SiH₃, attacked in water by F⁻, with 2 further water molecules", "context": "The cluster is a free molecule that stands for one site of silicon, with no lattice to hold it. The etchant is met in ammonium fluoride and buffered HF. Clusters and etchants are crossed systematically, so this needn't be a workable etch, and one step's rate isn't a film's etch rate.", "cluster_smiles": "[SiH3][SiH:1]([SiH3])[SiH3:2]", "etchant_smiles": "[F-:3]", "numbered_atoms": "1 is the centre, 2 leaves it, and 3 or an atom like it attacks. Protons on N, O, S and halogens are free to move, so the names are of the starting forms.", "total_charge": -1, "method": {"search": "A learned potential (OrbMol-v2), with a correction for the solvent that we fitted to DFT, searched at random for the complexes, intermediates and saddles, with protons passing directly or by way of the other molecules. It kept only paths on which the named etchant breaks the named bond, though a water may bind the centre too, and which leave the cluster's other bonds whole. So an attack by another of the molecules, on another bond or on a capping group may be faster. Most of that search ran on a quicker network that we taught to copy the potential, which then refined the lowest. All structures are closed shells, so no path by way of radicals, or of the solid's own electrons and holes, was searched.", "structures_and_vibrations": "B3LYP-D4 in PySCF, in a C-PCM continuum of water with SMD's radii (but at least 2 Å for metals), then converged the lowest candidates, followed each saddle downhill to both its ends by relaxations in short steps, and gave the vibrations, by differences of its forces. Its basis is def2-SVP on H to F, and def2-TZVP on heavier atoms without the main groups' f functions, with diffuse functions on N, chalcogens and halogens. Every structure, vibration and energy here is from DFT or beyond. ", "energies": "Final energies are single points by PySCF, in the def2-TZVPD basis with density fitting, in SMD's continuum of water at 25 °C, with SMD18's radii for Br and I and at least 2 Å for each metal. Elements past Kr have def2's scalar-relativistic core potentials, and there is no other relativity, no spin–orbit coupling and no counterpoise correction. The second continuum is C-PCM, with 1.2 times the van der Waals radii (1.32 Å for H, and at least 2.4 Å for metals) and no surface tensions. The values in a vacuum are on the same structures. There most ions with two or more negative charges don't bind their last electrons, which only the basis holds in. CCSD(T) is a composite estimate of its basis limit in a vacuum, with ωB97M-V's solvation energy added: Hartree–Fock in quadruple zeta, MP2's correlation extrapolated from triple and quadruple zeta (both by PySCF), and Psi4's DLPNO-CCSD(T) less its local MP2 in triple zeta, with its normal cut-offs, but for a tight one on pairs and looser ones on triples. The bases are jun-cc-pV(n+d)Z for H, B to F and Al to Cl, cc-pwCVnZ for the d block, and aug-cc-pwCVnZ less its highest diffuse shell for the heavier p block, with core potentials from Cu on. The d block's outer cores and the heavier p block's d shells are correlated, and other cores are frozen. On 14 small reactions of ours, the local approximation was 0.014 eV (0.6% of their mean size) from canonical CCSD(T) on average, and at most 0.04 eV (3%), and bound every complex a little too weakly.", "charges_and_bond_orders": "Charges, Wiberg's bond orders (both in intrinsic atomic orbitals) and frontier levels are ωB97M-V's in SMD. Atoms are numbered by their lines in that point's own structure, and angles are in degrees.", "free_energies": "A free energy adds to each method's energy the zero-point and thermal terms of a rigid rotor and harmonic oscillator, with Grimme's free-rotor entropy for soft modes, at 1 mol/L. Each state is the lowest arrangement that was found for it, with no symmetry number or entropy of conformers, so values are for one bond. Changes of conformer and of hydrogen bonds, the moves of protons away from an intermediate's centre or within the reactants' and products' complexes, and a metal's uptake of water are all taken to be fast.", "barriers_and_rates": "The barrier is the largest rise in free energy along the path, from the separate reactants, their complex, or any intermediate that is reached before that rise's top. B3LYP-D4, with estimated thermal terms, judges which minima off the path are so reached. But where such a minimum seemed deep enough to raise the barrier, and its way in lay within about 30 kJ/mol of that top, ωB97M-V at 25 °C settles it for all methods. Every method's barrier is along the path that is lowest by ωB97M-V, which needn't be its own lowest. Rates are Eyring's, with no tunnelling or recrossing. The continuum is that of pure water at 25 °C at every temperature, which is a rough stand-in for a hot or concentrated bath, and its own entropy is counted in the energy. Bringing molecules together costs a gas's entropy here, so a barrier from the separate reactants probably grows too fast with temperature, by roughly 15 kJ/mol in 100 K, and these rates give no reliable activation energy."}, "known_errors": "These calculations missed their check against measurements, in every method. On 31 measured rates of molecules in water, ωB97M-V's barriers are 13 kJ/mol (17%) off on average, which is over a hundredfold in rate. It orders 49 of 53 clearly different pairs of molecules' rates rightly, but its differences are about as far off as the measured ones are large. Against 19 etch rates of Si, Ge and their compounds, each taken as one site's barrier, it's 27 kJ/mol (30%) off, and orders only 16 of 21 clear pairs rightly, so it doesn't predict selectivities. Its 22 activation energies are 30 kJ/mol (51%) too low on average. No molecule tested an oxidation, fluoride's attack on Si, or any bond of Si or Ge but Si–O, and nothing tested HfO₂, ZrO₂, a low-k film or any III–V compound but AlN. For Si–Si and Si–H bonds, ωB97M-V's barriers are 4 kJ/mol (5%) off on average against five etch rates of silicon, in baths with no oxidant. In our own tests, three new searches in place of the one, with an earlier and less thorough way of following them up, moved 102 barriers by 4 kJ/mol (6%) on average, 13 of them by over 10, and by at most 26. Converging and vibrating the structures again in a triple-zeta basis on every atom moved 21 smaller cases' barriers by 1.2 kJ/mol (1.4%) on average, and by at most 4. The forces leave out the grid's response. Adding it, on a finer grid, moved 34 structures' free energies by 0.3 kJ/mol on average (0.4% of a typical barrier), and by at most 3.", "separate_reactants": {"about": "The zero of every level is the cluster alone at 1 mol/L, and the etchant together with its waters at 1 mol/L, each in the continuum.", "cluster": {"centre": "Si2", "centre's_charge": -0.0, "centre's_neighbours": [{"atoms": "Si2–Si4", "group": "SiH₃, which leaves", "length_ang": 2.346, "bond_order": 1.0, "charge": 0.41}, {"atoms": "Si2–Si1", "group": "SiH₃", "length_ang": 2.346, "bond_order": 1.0, "charge": 0.41, "angle_from_the_leaving_atom": 110}, {"atoms": "Si2–Si3", "group": "SiH₃", "length_ang": 2.346, "bond_order": 1.0, "charge": 0.41, "angle_from_the_leaving_atom": 110}, {"atoms": "Si2–H8", "group": "H", "length_ang": 1.491, "bond_order": 0.96, "charge": -0.09, "angle_from_the_leaving_atom": 109}], "highest_filled_eV": -9.767, "lowest_empty_eV": 1.078}, "etchant_with_its_waters": {"molecules": "F⁻ + 2 H₂O", "highest_filled_eV": -10.877, "imaginary_modes_counted_as_real_per_cm": ["32i"]}}, "mechanism": "associative: the centre takes a new group, and the bond breaks afterwards", "lowest_path_found": [{"point": "the reactants' complex", "molecules": "Si₄H₁₀ + F⁻ + 2 H₂O", "free_energy_at_25_C_kJ_per_mol": {"ωB97M-V": 24.6, "PBE0-D3(BJ)": 33.4, "r²SCAN-D4": 26.6, "LC-ωPBE-D3(BJ)": 31.4, "CCSD(T)": 30.8, "ωB97M-V in C-PCM": 28.9}, "energy_without_thermal_terms_by_ωB97M-V_kJ_per_mol": -30.1, "centre": "Si2", "centre's_charge": 0.04, "centre's_neighbours": [{"atoms": "Si2–Si4", "group": "SiH₃, which leaves", "length_ang": 2.341, "bond_order": 1.0, "charge": 0.42}, {"atoms": "Si2–Si1", "group": "SiH₃", "length_ang": 2.339, "bond_order": 1.0, "charge": 0.43, "angle_from_the_leaving_atom": 111}, {"atoms": "Si2–Si3", "group": "SiH₃", "length_ang": 2.342, "bond_order": 1.0, "charge": 0.42, "angle_from_the_leaving_atom": 110}, {"atoms": "Si2–H11", "group": "H", "length_ang": 1.5, "bond_order": 0.93, "charge": -0.14, "angle_from_the_leaving_atom": 108}]}, {"point": "saddle 1", "what": "Between the two ends of its descents, Si2–F5 forms.", "unstable_mode_per_cm": "88i", "that_mode_mostly_changes": ["Si2–F5"], "free_energy_at_25_C_kJ_per_mol": {"ωB97M-V": 47.3, "PBE0-D3(BJ)": 54.1, "r²SCAN-D4": 49.9, "LC-ωPBE-D3(BJ)": 58.1, "CCSD(T)": 57.5, "ωB97M-V in C-PCM": 46.0}, "energy_without_thermal_terms_by_ωB97M-V_kJ_per_mol": -6.4, "centre": "Si2", "centre's_charge": 0.24, "centre's_neighbours": [{"atoms": "Si2–Si4", "group": "SiH₃, which leaves", "length_ang": 2.415, "bond_order": 0.88, "charge": 0.24}, {"atoms": "Si2–Si1", "group": "SiH₃", "length_ang": 2.341, "bond_order": 0.97, "charge": 0.39, "angle_from_the_leaving_atom": 98}, {"atoms": "Si2–Si3", "group": "SiH₃", "length_ang": 2.341, "bond_order": 0.98, "charge": 0.38, "angle_from_the_leaving_atom": 95}, {"atoms": "Si2–F5", "group": "F", "length_ang": 2.115, "bond_order": 0.17, "charge": -0.72, "hydrogen_bonds_accepted": 1, "angle_from_the_leaving_atom": 177}, {"atoms": "Si2–H11", "group": "H", "length_ang": 1.488, "bond_order": 0.93, "charge": -0.13, "angle_from_the_leaving_atom": 96}], "other_imaginary_modes_counted_as_real_per_cm": ["10i"]}, {"point": "intermediate 1", "what": "an adduct", "molecules": "Si₄H₁₀F⁻ + 2 H₂O", "free_energy_at_25_C_kJ_per_mol": {"ωB97M-V": 40.4, "PBE0-D3(BJ)": 47.4, "r²SCAN-D4": 42.5, "LC-ωPBE-D3(BJ)": 54.0, "CCSD(T)": 50.2, "ωB97M-V in C-PCM": 37.3}, "energy_without_thermal_terms_by_ωB97M-V_kJ_per_mol": -14.3, "centre": "Si2", "centre's_charge": 0.36, "centre's_neighbours": [{"atoms": "Si2–Si4", "group": "SiH₃, which leaves", "length_ang": 2.341, "bond_order": 0.97, "charge": 0.34}, {"atoms": "Si2–Si1", "group": "SiH₃", "length_ang": 2.341, "bond_order": 0.97, "charge": 0.34, "angle_from_the_leaving_atom": 118}, {"atoms": "Si2–Si3", "group": "SiH₃", "length_ang": 2.485, "bond_order": 0.79, "charge": 0.17, "angle_from_the_leaving_atom": 90}, {"atoms": "Si2–F5", "group": "F", "length_ang": 1.886, "bond_order": 0.27, "charge": -0.68, "hydrogen_bonds_accepted": 1, "angle_from_the_leaving_atom": 92}, {"atoms": "Si2–H11", "group": "H", "length_ang": 1.494, "bond_order": 0.9, "charge": -0.15, "angle_from_the_leaving_atom": 121}]}, {"point": "saddle 2", "what": "Between the two ends of its descents, Si2–Si4 breaks.", "unstable_mode_per_cm": "60i", "that_mode_mostly_changes": ["Si2–Si4"], "free_energy_at_25_C_kJ_per_mol": {"ωB97M-V": 94.4, "PBE0-D3(BJ)": 108.6, "r²SCAN-D4": 104.4, "LC-ωPBE-D3(BJ)": 118.7, "CCSD(T)": 106.4, "ωB97M-V in C-PCM": 91.5}, "energy_without_thermal_terms_by_ωB97M-V_kJ_per_mol": 44.1, "centre": "Si2", "centre's_charge": 0.71, "centre's_neighbours": [{"atoms": "Si2–Si4", "group": "SiH₃, which leaves", "length_ang": 4.124, "bond_order": 0, "charge": -0.27}, {"atoms": "Si2–Si1", "group": "SiH₃", "length_ang": 2.351, "bond_order": 0.97, "charge": 0.36, "angle_from_the_leaving_atom": 64}, {"atoms": "Si2–Si3", "group": "SiH₃", "length_ang": 2.353, "bond_order": 0.97, "charge": 0.36, "angle_from_the_leaving_atom": 61}, {"atoms": "Si2–F5", "group": "F", "length_ang": 1.663, "bond_order": 0.57, "charge": -0.61, "hydrogen_bonds_accepted": 0, "angle_from_the_leaving_atom": 139}, {"atoms": "Si2–H11", "group": "H", "length_ang": 1.485, "bond_order": 0.92, "charge": -0.15, "angle_from_the_leaving_atom": 117}]}, {"point": "intermediate 2", "what": "an intermediate with the bond broken and a new group on the centre", "molecules": "Si₃H₇F + SiH₃⁻ + 2 H₂O", "free_energy_at_25_C_kJ_per_mol": {"ωB97M-V": 79.9, "PBE0-D3(BJ)": 89.7, "r²SCAN-D4": 88.6, "LC-ωPBE-D3(BJ)": 104.8, "CCSD(T)": 90.9, "ωB97M-V in C-PCM": 80.3}, "energy_without_thermal_terms_by_ωB97M-V_kJ_per_mol": 36.2, "centre": "Si2", "centre's_charge": 0.69, "centre's_neighbours": [{"atoms": "Si2–Si4", "group": "SiH₃, which leaves", "length_ang": 3.694, "bond_order": 0.07, "charge": -0.21}, {"atoms": "Si2–Si1", "group": "SiH₃", "length_ang": 2.349, "bond_order": 0.97, "charge": 0.37, "angle_from_the_leaving_atom": 79}, {"atoms": "Si2–Si3", "group": "SiH₃", "length_ang": 2.349, "bond_order": 0.97, "charge": 0.37, "angle_from_the_leaving_atom": 75}, {"atoms": "Si2–F5", "group": "F", "length_ang": 1.672, "bond_order": 0.54, "charge": -0.62, "hydrogen_bonds_accepted": 0, "angle_from_the_leaving_atom": 174}, {"atoms": "Si2–H11", "group": "H", "length_ang": 1.482, "bond_order": 0.92, "charge": -0.14, "angle_from_the_leaving_atom": 73}], "imaginary_modes_counted_as_real_per_cm": ["20i"]}, {"point": "saddle 3", "what": "Between the two ends of its descents, Si2–O7 forms and H21 moves from O7 to Si4.", "unstable_mode_per_cm": "808i", "that_mode_mostly_changes": ["O7–H21", "Si4–H21"], "free_energy_at_25_C_kJ_per_mol": {"ωB97M-V": 92.6, "PBE0-D3(BJ)": 105.0, "r²SCAN-D4": 92.9, "LC-ωPBE-D3(BJ)": 114.7, "CCSD(T)": 107.7, "ωB97M-V in C-PCM": 86.4}, "energy_without_thermal_terms_by_ωB97M-V_kJ_per_mol": 51.4, "centre": "Si2", "centre's_charge": 0.72, "centre's_neighbours": [{"atoms": "Si2–Si4", "group": "SiH₃, which leaves", "length_ang": 4.302, "bond_order": 0, "charge": -0.09}, {"atoms": "Si2–Si1", "group": "SiH₃", "length_ang": 2.345, "bond_order": 0.97, "charge": 0.36, "angle_from_the_leaving_atom": 126}, {"atoms": "Si2–Si3", "group": "SiH₃", "length_ang": 2.35, "bond_order": 0.97, "charge": 0.35, "angle_from_the_leaving_atom": 68}, {"atoms": "Si2–F5", "group": "F", "length_ang": 1.722, "bond_order": 0.47, "charge": -0.66, "hydrogen_bonds_accepted": 0, "angle_from_the_leaving_atom": 136}, {"atoms": "Si2–O7", "group": "OH₂", "length_ang": 2.178, "bond_order": 0.27, "charge": -0.76, "hydrogen_bonds_accepted": 1, "angle_from_the_leaving_atom": 43}, {"atoms": "Si2–H11", "group": "H", "length_ang": 1.48, "bond_order": 0.91, "charge": -0.16, "angle_from_the_leaving_atom": 62}], "other_changing_bonds": [{"atoms": "Si4–H21", "length_ang": 1.921, "bond_order": 0.46}, {"atoms": "O7–H21", "length_ang": 1.167, "bond_order": 0.46}]}, {"point": "the products' complex", "molecules": "Si₃H₈OF⁻ + SiH₄ + H₂O", "free_energy_at_25_C_kJ_per_mol": {"ωB97M-V": -31.3, "PBE0-D3(BJ)": 0.2, "r²SCAN-D4": -14.8, "LC-ωPBE-D3(BJ)": -10.9, "CCSD(T)": -16.0, "ωB97M-V in C-PCM": -28.9}, "energy_without_thermal_terms_by_ωB97M-V_kJ_per_mol": -78.8, "centre": "Si2", "centre's_charge": 0.78, "centre's_neighbours": [{"atoms": "Si2–Si4", "group": "SiH₄, which leaves", "length_ang": 4.441, "bond_order": 0, "charge": 0.57}, {"atoms": "Si2–Si1", "group": "SiH₃", "length_ang": 2.355, "bond_order": 0.94, "charge": 0.31}, {"atoms": "Si2–Si3", "group": "SiH₃", "length_ang": 2.355, "bond_order": 0.94, "charge": 0.31}, {"atoms": "Si2–F5", "group": "F", "length_ang": 1.956, "bond_order": 0.29, "charge": -0.68, "hydrogen_bonds_accepted": 1}, {"atoms": "Si2–O6", "group": "OH", "length_ang": 1.775, "bond_order": 0.56, "charge": -0.97, "hydrogen_bonds_accepted": 0}, {"atoms": "Si2–H11", "group": "H", "length_ang": 1.486, "bond_order": 0.9, "charge": -0.17}]}], "barrier": {"at_25_C_kJ_per_mol": {"ωB97M-V": 94.4, "PBE0-D3(BJ)": 108.6, "r²SCAN-D4": 104.4, "LC-ωPBE-D3(BJ)": 118.7, "CCSD(T)": 107.7, "ωB97M-V in C-PCM": 91.5}, "range_over_the_methods_kJ_per_mol": 27.2, "that_range_as_percent_of_ωB97M-V's_barrier": 29, "by_ωB97M-V_it_runs": "from the separate reactants to saddle 2", "its_parts_by_ωB97M-V_kJ_per_mol": {"energy_in_a_vacuum": -48.1, "the_continuum": 92.2, "zero_point_energy": 1.3, "thermal_enthalpy": 1.5, "minus_T_times_entropy": 47.4}, "the_same_rise_by_the_structures'_B3LYP-D4_kJ_per_mol": 122.8}, "rates": [{"celsius": 25, "barrier_by_ωB97M-V_kJ_per_mol": 94.4, "log10_of_the_rate_per_second_with_1_mol_per_L_of_etchant": {"ωB97M-V": -3.7, "PBE0-D3(BJ)": -6.2, "r²SCAN-D4": -5.5, "LC-ωPBE-D3(BJ)": -8.0, "CCSD(T)": -6.1, "ωB97M-V in C-PCM": -3.2}, "log10_of_the_dilute_rate_constant_from_the_separate_reactants_by_ωB97M-V_L_per_mol_s": -3.7}, {"celsius": 80, "barrier_by_ωB97M-V_kJ_per_mol": 103.1, "log10_of_the_rate_per_second_with_1_mol_per_L_of_etchant": {"ωB97M-V": -2.4, "PBE0-D3(BJ)": -4.5, "r²SCAN-D4": -3.9, "LC-ωPBE-D3(BJ)": -6.0, "CCSD(T)": -4.4, "ωB97M-V in C-PCM": -1.9}}], "another_path": {"mechanism": "direct: no adduct of the new group was found to lie on the path", "points": ["the reactants' complex", {"point": "held point 1", "what": "No lower saddle was found for this part, in which Si2–F5 forms and Si2–Si4 breaks. In its place this is the structure relaxed with Si2–Si4 held apart, from which DFT falls to the bonded side when it's let go.", "force_left_on_that_bond_eV_per_ang": 0.15, "free_energy_at_25_C_kJ_per_mol": {"ωB97M-V": 95.6, "PBE0-D3(BJ)": 111.5, "r²SCAN-D4": 106.5, "LC-ωPBE-D3(BJ)": 122.2, "CCSD(T)": 105.0, "ωB97M-V in C-PCM": 96.7}, "energy_without_thermal_terms_by_ωB97M-V_kJ_per_mol": 55.4, "centre": "Si2", "centre's_charge": 0.69, "centre's_neighbours": [{"atoms": "Si2–Si4", "group": "SiH₃, which leaves", "length_ang": 3.815, "bond_order": 0.07, "charge": -0.29}, {"atoms": "Si2–Si1", "group": "SiH₃", "length_ang": 2.354, "bond_order": 0.98, "charge": 0.38, "angle_from_the_leaving_atom": 87}, {"atoms": "Si2–Si3", "group": "SiH₃", "length_ang": 2.356, "bond_order": 0.98, "charge": 0.37, "angle_from_the_leaving_atom": 86}, {"atoms": "Si2–F5", "group": "F", "length_ang": 1.674, "bond_order": 0.56, "charge": -0.59, "hydrogen_bonds_accepted": 1, "angle_from_the_leaving_atom": 160}, {"atoms": "Si2–H11", "group": "H", "length_ang": 1.484, "bond_order": 0.92, "charge": -0.14, "angle_from_the_leaving_atom": 57}]}, "intermediate 2", "saddle 3", "the products' complex"], "barrier_at_25_C_kJ_per_mol": {"ωB97M-V": 95.6, "PBE0-D3(BJ)": 111.5, "r²SCAN-D4": 106.5, "LC-ωPBE-D3(BJ)": 122.2, "CCSD(T)": 107.7, "ωB97M-V in C-PCM": 96.7}}, "net_reaction": {"about": "That bond's reaction with the neutral reagent, between separate molecules in the continuum with no explicit water, each at 1 mol/L but for water, which is pure. Against eight measured equilibria, ωB97M-V's net reactions are 28 kJ/mol (109%) too favourable for the four in which HF replaces a borate's OH, and 6 (47%) off on average for the rest. Against the NBS tables (Wagman et al., J. Phys. Chem. Ref. Data 11, Suppl. 2, 1982), ωB97M-V in SMD hydrates a lone HF 14 kJ/mol (43%) too weakly, and a water 4 kJ/mol (16%) too strongly, which by itself makes the side with HF too high.", "smiles": "F + [SiH3][SiH]([SiH3])[SiH3] >> F[SiH]([SiH3])[SiH3] + [SiH4]", "free_energy_at_25_C_kJ_per_mol": {"ωB97M-V": -92.4, "PBE0-D3(BJ)": -68.5, "r²SCAN-D4": -85.0, "LC-ωPBE-D3(BJ)": -76.4, "CCSD(T)": -84.6, "ωB97M-V in C-PCM": -93.7}, "energy_without_thermal_terms_by_ωB97M-V_kJ_per_mol": -83.6}, "other_saddles_or_held_points": {"about": "These are the structures' own B3LYP-D4 energies, with no thermal terms, above the reactants' complex. None is on the paths above.", "list": [{"between": ["the products' complex", "an intermediate with the bond broken and a new group on the centre"], "is_a_saddle": true, "energy_kJ_per_mol": 92.3, "changing_bonds_ang": ["Si–H 1.90", "O–H 1.19"]}, {"between": ["intermediate 1", "an intermediate with the bond broken and a new group on the centre"], "is_a_saddle": true, "energy_kJ_per_mol": 97.0, "changing_bonds_ang": ["Si–Si 4.03", "Si–O 3.32"]}]}, "starts_in_the_search": 8906, "series": ["Si–SiH₃, with H or SiH₃ on the centre, in which what changes is the number of SiH₃ groups on the centre", "SiH–SiH₃, with SiH₃ or GeH₃ on the centre, in which what changes is the number of GeH₃ groups on the centre", "MH with three M′H₃ groups, one of which leaves, in which what changes is the elements M and M′", "SiH–SiH₃, with SiH₃ or OSiH₃ on the centre, in which what changes is the number of OSiH₃ groups on the centre", "SiH(SiH₃)₂–SiH₃ with each etchant"], "structures_ang": {"the separate cluster": ["Si -0.854 -2.035 -0.219", "Si -0.554 0.232 0.304", "Si -0.176 1.452 -1.663", "Si 1.281 0.477 1.745", "H 0.366 -2.557 -0.890", "H -1.093 -2.835 1.012", "H -2.010 -2.222 -1.136", "H -1.780 0.748 0.977", "H 1.048 0.942 -2.337", "H 0.017 2.896 -1.365", "H -1.322 1.314 -2.602", "H 1.491 1.907 2.096", "H 1.077 -0.292 3.001", "H 2.510 -0.028 1.078"], "the reactants' complex": ["Si -0.822 1.799 -0.963", "Si -1.614 -0.007 0.295", "Si -1.217 -2.032 -0.812", "Si -0.637 -0.040 2.422", "F 1.111 -0.185 -0.076", "O 2.858 1.304 1.070", "O 2.233 -0.788 -2.305", "H -0.206 1.364 -2.243", "H -1.945 2.716 -1.330", "H 0.157 2.622 -0.209", "H -3.096 0.143 0.467", "H -0.640 -1.811 -2.165", "H -2.483 -2.798 -1.005", "H -0.293 -2.910 -0.047", "H 0.229 1.149 2.645", "H 0.181 -1.262 2.637", "H -1.675 -0.021 3.494", "H 2.156 0.733 0.637", "H 2.393 1.762 1.784", "H 1.772 -0.557 -1.444", "H 1.539 -1.182 -2.853"], "saddle 1": ["Si -0.729 -1.894 0.718", "Si 0.673 -0.841 -0.832", "Si 1.023 1.463 -0.614", "Si 2.789 -1.486 0.136", "F -1.209 -0.387 -1.683", "O -2.172 2.080 1.852", "O -2.842 1.341 -0.709", "H 0.015 -2.432 1.895", "H -1.772 -0.980 1.254", "H -1.430 -3.053 0.096", "H 0.903 -1.469 -2.161", "H 0.761 1.856 0.802", "H 0.177 2.332 -1.476", "H 2.445 1.819 -0.889", "H 2.932 -2.965 0.341", "H 3.995 -1.095 -0.664", "H 3.026 -0.896 1.495", "H -2.379 1.810 0.923", "H -1.208 2.010 1.915", "H -2.796 2.110 -1.296", "H -2.202 0.676 -1.100"], "intermediate 1": ["Si 0.606 -0.931 -1.705", "Si 1.224 -0.027 0.364", "Si 1.403 -2.316 1.315", "Si -0.474 0.480 1.894", "F 1.247 1.733 -0.315", "O -2.823 0.824 -1.074", "O -0.909 2.789 -1.409", "H 0.234 0.040 -2.774", "H 1.718 -1.762 -2.257", "H -0.553 -1.851 -1.527", "H 2.661 0.189 0.710", "H 0.182 -3.193 1.310", "H 2.444 -3.165 0.638", "H 1.836 -2.330 2.755", "H 0.052 0.415 3.289", "H -1.123 1.816 1.748", "H -1.556 -0.542 1.807", "H -3.220 0.994 -0.208", "H -2.148 1.537 -1.182", "H -0.078 2.412 -1.024", "H -0.724 2.888 -2.355"], "saddle 2": ["Si 1.318 -0.712 1.505", "Si 1.213 -0.966 -0.830", "Si -0.810 -1.489 -1.911", "Si -2.332 -0.003 1.043", "F 2.169 -2.301 -1.102", "O 2.380 2.749 0.146", "O -0.182 1.975 -0.547", "H 0.449 -1.705 2.183", "H 2.728 -1.019 1.891", "H 1.005 0.652 1.985", "H 1.919 0.129 -1.543", "H -0.445 -2.317 -3.100", "H -1.717 -2.303 -1.067", "H -1.514 -0.283 -2.410", "H -2.796 0.698 2.321", "H -3.699 -0.082 0.364", "H -2.315 -1.420 1.602", "H 2.439 2.626 1.105", "H 1.472 2.446 -0.086", "H -0.482 1.995 -1.468", "H -0.800 1.330 -0.082"], "intermediate 2": ["Si -1.789 1.888 0.271", "Si -2.269 -0.386 -0.068", "Si -0.710 -1.848 0.907", "Si 0.800 -0.025 -2.093", "F -3.707 -0.667 0.736", "O 2.403 1.167 1.924", "O 3.475 -0.381 -0.120", "H -2.776 2.504 1.203", "H -0.439 2.038 0.874", "H -1.830 2.651 -1.003", "H -2.625 -0.725 -1.466", "H 0.358 -1.066 1.579", "H -0.085 -2.736 -0.107", "H -1.366 -2.708 1.932", "H -0.331 0.014 -1.036", "H 0.323 1.218 -2.841", "H 0.110 -1.044 -2.996", "H 1.447 1.134 1.766", "H 2.785 0.600 1.213", "H 3.482 -1.320 0.126", "H 2.742 -0.309 -0.801"], "saddle 3": ["Si 2.522 -0.039 -1.545", "Si 0.860 -1.208 -0.375", "Si -1.198 -1.618 -1.434", "Si -2.444 0.574 1.727", "F 1.495 -2.799 -0.550", "O 1.776 2.198 1.734", "O 0.118 0.801 0.020", "H 3.382 0.747 -0.618", "H 3.414 -0.946 -2.320", "H 1.912 0.920 -2.508", "H 0.901 -1.200 1.104", "H -1.072 -2.722 -2.428", "H -2.240 -2.030 -0.453", "H -1.707 -0.420 -2.153", "H -2.583 -0.718 2.509", "H -2.736 1.577 2.827", "H -3.777 0.584 1.004", "H 1.184 1.715 1.109", "H 1.185 2.502 2.438", "H -0.137 1.330 -0.755", "H -0.853 0.753 0.666"], "the products' complex": ["Si -2.124 -0.267 0.138", "Si -0.656 0.785 -1.374", "Si 1.643 0.327 -1.150", "Si 0.859 0.771 2.801", "F -0.698 -0.944 -2.289", "O -0.686 2.424 -0.693", "O 0.070 -3.368 -1.567", "H -1.657 -1.618 0.557", "H -3.476 -0.463 -0.468", "H -2.342 0.513 1.394", "H -1.176 1.294 -2.670", "H 1.913 -1.060 -0.675", "H 2.343 1.243 -0.199", "H 2.354 0.463 -2.458", "H 0.074 0.525 4.035", "H 2.302 0.851 3.133", "H 0.421 2.049 2.188", "H -0.391 2.497 0.226", "H 0.631 -0.335 1.841", "H -0.211 -2.452 -1.814", "H 0.807 -3.234 -0.954"], "held point 1": ["Si 0.431 -0.863 2.235", "Si 0.909 -0.582 -0.052", "Si -0.892 -0.418 -1.562", "Si 0.416 3.159 0.512", "F 1.639 -2.030 -0.465", "O 0.717 -4.067 -2.275", "O -2.188 1.153 1.274", "H -0.850 -1.596 2.400", "H 1.519 -1.702 2.813", "H 0.373 0.415 2.981", "H 1.969 0.424 -0.308", "H -0.482 -1.104 -2.820", "H -2.081 -1.126 -1.024", "H -1.251 0.982 -1.885", "H -0.011 4.607 0.755", "H 1.745 3.230 1.262", "H 0.980 3.367 -0.892", "H 0.229 -3.546 -2.931", "H 1.063 -3.401 -1.655", "H -1.386 1.702 1.030", "H -2.848 1.394 0.606"]}, "run_times": ["search by a learned potential (OrbMol-v2) plus a model of solvation, 3 runs (11 to 21 atoms): 21 to 1,692 s each on 16 vCPUs (AMD EPYC).", "convergence of saddles, with the descents to their ends, by B3LYP-D4 in C-PCM water, in PySCF, 7 runs (21 atoms): 220 to 1,463 s each on 8 vCPUs (AMD EPYC, Intel Xeon).", "relaxation of the lowest candidates by B3LYP-D4 in C-PCM water, in PySCF, 5 runs (21 atoms): 33 to 375 s each on 8 vCPUs (AMD EPYC, Intel Xeon).", "vibrations by B3LYP-D4 in C-PCM water, in PySCF, 9 runs (14 to 21 atoms): 98 to 477 s each on 16 vCPUs (AMD EPYC, Intel Xeon).", "def2-TZVPD single points in PySCF, in four functionals in SMD water, and in ωB97M-V also in C-PCM and a vacuum, 16 runs (2 to 21 atoms): 11 to 542 s each on 4 vCPUs (AMD EPYC, Intel Xeon).", "relaxation of the lowest candidates by B3LYP-D4 in C-PCM water, in PySCF, 5 runs (2 to 14 atoms): 12 to 65 s each on 4 vCPUs (AMD EPYC, Intel Xeon).", "search by a learned potential (OrbMol-v2) plus a model of solvation, 3 runs (2 to 7 atoms): 11 to 398 s each on 4 vCPUs (AMD EPYC).", "vibrations by B3LYP-D4 in C-PCM water, in PySCF, 4 runs (2 to 11 atoms): 7 to 182 s each on 4 vCPUs (AMD EPYC)."]}